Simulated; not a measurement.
{"series": "O going under MnP-type RhSi(011)", "what_changes": "the coverage", "about": "These values are gathered from the members' own records, and the series may have further members that aren't given here. A pair of members is compared in the methods that have both. The methods disagree on it if two put it in opposite orders, each by more than any stated margin, and it's otherwise too close to tell if one is within that margin. Signs are counted likewise. A percentage is null where the mean size is within the margin. Agreement between methods doesn't show that they're right.", "quantities": [{"quantity": "the shallow state's energy over that on the face, in eV", "methods_and_checks": ["Plane-wave PAW DFT in VASP 6.6.1, with its usual datasets at 450 eV. rev-vdW-DF2 made the structures, from the proposals of the learned potential PET-MAD. RPBE, BEEF-vdW and r²SCAN+rVV10 are single points on those, with all lengths scaled to each one's own lattice. The face is an ideal one, in a small cell with no other defect, and energies are electronic unless they say otherwise. The shallow zone is the first 2 to 3 Å under the face, and the deep one the next as many. The values are for one atom going under, while any others stay on the face. Our check against measurements, mostly quoted ones, had only lone atoms in pure metals, with no halogen and only two on a lattice site. It added the interstitials' zero-point energies. For the deepest H's energy against the enthalpy of solution in the bulk, in 14 cases (H), rev-vdW-DF2 was off by a mean 0.11 eV (24% of their mean size), and by 21% in the changes between them, which met our mark. The first figure is 42% in RPBE, 52% in BEEF-vdW and 23% in r²SCAN+rVV10. For the face's state against the deepest, beside the enthalpy of segregation, in 15 cases (C, S, Si and H), rev-vdW-DF2 was off by a mean 0.29 eV (23% of their mean size), and by 56% in the changes between them, which missed our mark. The first figure is 25% in RPBE, 25% in BEEF-vdW and 30% in r²SCAN+rVV10. Those on a lattice site were off by 0.70 eV (50%) and 0.75 eV (79%), against measurements that we had marked beforehand as weak. For the barriers against measured ones, most of which are of diffusion in the bulk and were set beside the inner hop's, in 15 cases (C, H, N and O), rev-vdW-DF2 was off by a mean 0.24 eV (18% of their mean size), and by 34% in the changes between them, which missed our mark. The first figure is 17% in RPBE, 19% in BEEF-vdW and 19% in r²SCAN+rVV10."], "members": [{"member": "1.3 on each nm²", "note": "The deep state has a whole plane of the film shifted sideways by 0.3 Å, so its energy may depend on the slab's size.", "rev-vdW-DF2": 1.81, "RPBE": 1.99, "BEEF-vdW": 1.92, "r²SCAN+rVV10": 1.89}, {"member": "5.1 on each nm²", "note": "The state on the face isn't the lowest that was found. A structure with one of the film's atoms moved by over 1.5 Å lies 0.65 eV lower, in rev-vdW-DF2 on the structures' mesh, and such structures weren't sought for themselves. The deep state has one of the film's atoms 1.4 Å off its site, so its energy includes that rearrangement.", "rev-vdW-DF2": 1.16, "RPBE": 1.35, "BEEF-vdW": 1.24, "r²SCAN+rVV10": 1.26}, {"member": "10.1 on each nm²", "note": "The layer has rebuilt the face, with one of the film's atoms 2.2 Å off its clean site. The film's sites are counted from that form, and other such forms may be lower. The state on the face isn't the lowest that was found. A structure with one of the film's atoms moved by over 1.5 Å lies 1.06 eV lower, in rev-vdW-DF2 on the structures' mesh, and such structures weren't sought for themselves. The shallow state has a whole plane of the film shifted sideways by 0.3 Å, so its energy may depend on the slab's size. The shallow state isn't the lowest that was found. A structure with one of the film's atoms moved by over 1.5 Å lies 0.32 eV lower, in rev-vdW-DF2 on the structures' mesh, and such structures weren't sought for themselves. The deep state has a whole plane of the film shifted sideways by 0.3 Å, so its energy may depend on the slab's size.", "rev-vdW-DF2": 0.54, "RPBE": 0.55, "BEEF-vdW": 0.45, "r²SCAN+rVV10": 0.63}], "agreement": {"margin": 0.05, "all methods": {"on_each_member's_sign": {"agree": 3, "disagree": 0}, "on_each_pair's_order": {"agree": 3, "disagree": 0}}, "RPBE against rev-vdW-DF2": {"on_each_member's_sign": {"agree": 3, "disagree": 0}, "on_each_pair's_order": {"agree": 3, "disagree": 0}, "mean_difference": 0.127, "mean_absolute_difference_as_percent_of_the_mean_size": 10.8, "mean_absolute_difference_in_changes_between_members_as_percent_of_their_mean_size": 14.2}, "BEEF-vdW against rev-vdW-DF2": {"on_each_member's_sign": {"agree": 3, "disagree": 0}, "on_each_pair's_order": {"agree": 3, "disagree": 0}, "mean_difference": 0.0333, "mean_absolute_difference_as_percent_of_the_mean_size": 8.0, "mean_absolute_difference_in_changes_between_members_as_percent_of_their_mean_size": 15.7}, "r²SCAN+rVV10 against rev-vdW-DF2": {"on_each_member's_sign": {"agree": 3, "disagree": 0}, "on_each_pair's_order": {"agree": 3, "disagree": 0}, "mean_difference": 0.09, "mean_absolute_difference_as_percent_of_the_mean_size": 7.7, "mean_absolute_difference_in_changes_between_members_as_percent_of_their_mean_size": 1.6}}}, {"quantity": "the deep state's energy over that on the face, in eV", "methods_and_checks": ["Plane-wave PAW DFT in VASP 6.6.1, with its usual datasets at 450 eV. rev-vdW-DF2 made the structures, from the proposals of the learned potential PET-MAD. RPBE, BEEF-vdW and r²SCAN+rVV10 are single points on those, with all lengths scaled to each one's own lattice. The face is an ideal one, in a small cell with no other defect, and energies are electronic unless they say otherwise. The shallow zone is the first 2 to 3 Å under the face, and the deep one the next as many. The values are for one atom going under, while any others stay on the face. Our check against measurements, mostly quoted ones, had only lone atoms in pure metals, with no halogen and only two on a lattice site. It added the interstitials' zero-point energies. For the deepest H's energy against the enthalpy of solution in the bulk, in 14 cases (H), rev-vdW-DF2 was off by a mean 0.11 eV (24% of their mean size), and by 21% in the changes between them, which met our mark. The first figure is 42% in RPBE, 52% in BEEF-vdW and 23% in r²SCAN+rVV10. For the face's state against the deepest, beside the enthalpy of segregation, in 15 cases (C, S, Si and H), rev-vdW-DF2 was off by a mean 0.29 eV (23% of their mean size), and by 56% in the changes between them, which missed our mark. The first figure is 25% in RPBE, 25% in BEEF-vdW and 30% in r²SCAN+rVV10. Those on a lattice site were off by 0.70 eV (50%) and 0.75 eV (79%), against measurements that we had marked beforehand as weak. For the barriers against measured ones, most of which are of diffusion in the bulk and were set beside the inner hop's, in 15 cases (C, H, N and O), rev-vdW-DF2 was off by a mean 0.24 eV (18% of their mean size), and by 34% in the changes between them, which missed our mark. The first figure is 17% in RPBE, 19% in BEEF-vdW and 19% in r²SCAN+rVV10."], "members": [{"member": "1.3 on each nm²", "note": "The deep state has a whole plane of the film shifted sideways by 0.3 Å, so its energy may depend on the slab's size.", "rev-vdW-DF2": 1.95, "RPBE": 2.19, "BEEF-vdW": 2.15, "r²SCAN+rVV10": 2.1}, {"member": "5.1 on each nm²", "note": "The state on the face isn't the lowest that was found. A structure with one of the film's atoms moved by over 1.5 Å lies 0.65 eV lower, in rev-vdW-DF2 on the structures' mesh, and such structures weren't sought for themselves. The deep state has one of the film's atoms 1.4 Å off its site, so its energy includes that rearrangement.", "rev-vdW-DF2": 1.9, "RPBE": 1.94, "BEEF-vdW": 1.97, "r²SCAN+rVV10": 2.08}, {"member": "10.1 on each nm²", "note": "The layer has rebuilt the face, with one of the film's atoms 2.2 Å off its clean site. The film's sites are counted from that form, and other such forms may be lower. The state on the face isn't the lowest that was found. A structure with one of the film's atoms moved by over 1.5 Å lies 1.06 eV lower, in rev-vdW-DF2 on the structures' mesh, and such structures weren't sought for themselves. The shallow state has a whole plane of the film shifted sideways by 0.3 Å, so its energy may depend on the slab's size. The shallow state isn't the lowest that was found. A structure with one of the film's atoms moved by over 1.5 Å lies 0.32 eV lower, in rev-vdW-DF2 on the structures' mesh, and such structures weren't sought for themselves. The deep state has a whole plane of the film shifted sideways by 0.3 Å, so its energy may depend on the slab's size.", "rev-vdW-DF2": 0.85, "RPBE": 0.81, "BEEF-vdW": 0.74, "r²SCAN+rVV10": 0.89}], "agreement": {"margin": 0.05, "all methods": {"on_each_member's_sign": {"agree": 3, "disagree": 0}, "on_each_pair's_order": {"agree": 2, "disagree": 0, "too_close_to_tell": 1}}, "RPBE against rev-vdW-DF2": {"on_each_member's_sign": {"agree": 3, "disagree": 0}, "on_each_pair's_order": {"agree": 2, "disagree": 0, "too_close_to_tell": 1}, "mean_difference": 0.08, "mean_absolute_difference_as_percent_of_the_mean_size": 6.8, "mean_absolute_difference_in_changes_between_members_as_percent_of_their_mean_size": 25.5}, "BEEF-vdW against rev-vdW-DF2": {"on_each_member's_sign": {"agree": 3, "disagree": 0}, "on_each_pair's_order": {"agree": 2, "disagree": 0, "too_close_to_tell": 1}, "mean_difference": 0.0533, "mean_absolute_difference_as_percent_of_the_mean_size": 8.1, "mean_absolute_difference_in_changes_between_members_as_percent_of_their_mean_size": 28.2}, "r²SCAN+rVV10 against rev-vdW-DF2": {"on_each_member's_sign": {"agree": 3, "disagree": 0}, "on_each_pair's_order": {"agree": 2, "disagree": 0, "too_close_to_tell": 1}, "mean_difference": 0.123, "mean_absolute_difference_as_percent_of_the_mean_size": 7.9, "mean_absolute_difference_in_changes_between_members_as_percent_of_their_mean_size": 12.7}}}, {"quantity": "the barrier from the face to the shallow state, in eV", "methods_and_checks": ["Plane-wave PAW DFT in VASP 6.6.1, with its usual datasets at 450 eV. rev-vdW-DF2 made the structures, from the proposals of the learned potential PET-MAD. RPBE, BEEF-vdW and r²SCAN+rVV10 are single points on those, with all lengths scaled to each one's own lattice. The face is an ideal one, in a small cell with no other defect, and energies are electronic unless they say otherwise. The shallow zone is the first 2 to 3 Å under the face, and the deep one the next as many. The values are for one atom going under, while any others stay on the face. Our check against measurements, mostly quoted ones, had only lone atoms in pure metals, with no halogen and only two on a lattice site. It added the interstitials' zero-point energies. For the deepest H's energy against the enthalpy of solution in the bulk, in 14 cases (H), rev-vdW-DF2 was off by a mean 0.11 eV (24% of their mean size), and by 21% in the changes between them, which met our mark. The first figure is 42% in RPBE, 52% in BEEF-vdW and 23% in r²SCAN+rVV10. For the face's state against the deepest, beside the enthalpy of segregation, in 15 cases (C, S, Si and H), rev-vdW-DF2 was off by a mean 0.29 eV (23% of their mean size), and by 56% in the changes between them, which missed our mark. The first figure is 25% in RPBE, 25% in BEEF-vdW and 30% in r²SCAN+rVV10. Those on a lattice site were off by 0.70 eV (50%) and 0.75 eV (79%), against measurements that we had marked beforehand as weak. For the barriers against measured ones, most of which are of diffusion in the bulk and were set beside the inner hop's, in 15 cases (C, H, N and O), rev-vdW-DF2 was off by a mean 0.24 eV (18% of their mean size), and by 34% in the changes between them, which missed our mark. The first figure is 17% in RPBE, 19% in BEEF-vdW and 19% in r²SCAN+rVV10."], "members": [{"member": "1.3 on each nm²", "note": "The deep state has a whole plane of the film shifted sideways by 0.3 Å, so its energy may depend on the slab's size.", "rev-vdW-DF2": 2.52, "RPBE": 2.79, "BEEF-vdW": 2.68, "r²SCAN+rVV10": 2.81}, {"member": "5.1 on each nm²", "note": "The state on the face isn't the lowest that was found. A structure with one of the film's atoms moved by over 1.5 Å lies 0.65 eV lower, in rev-vdW-DF2 on the structures' mesh, and such structures weren't sought for themselves. The deep state has one of the film's atoms 1.4 Å off its site, so its energy includes that rearrangement.", "rev-vdW-DF2": 1.88, "RPBE": 1.79, "BEEF-vdW": 1.78, "r²SCAN+rVV10": 2.01}], "agreement": {"margin": 0.05, "all methods": {"on_each_member's_sign": {"agree": 2, "disagree": 0}, "on_each_pair's_order": {"agree": 1, "disagree": 0}}, "RPBE against rev-vdW-DF2": {"on_each_member's_sign": {"agree": 2, "disagree": 0}, "on_each_pair's_order": {"agree": 1, "disagree": 0}, "mean_difference": 0.09, "mean_absolute_difference_as_percent_of_the_mean_size": 8.2, "mean_absolute_difference_in_changes_between_members_as_percent_of_their_mean_size": 56.2}, "BEEF-vdW against rev-vdW-DF2": {"on_each_member's_sign": {"agree": 2, "disagree": 0}, "on_each_pair's_order": {"agree": 1, "disagree": 0}, "mean_difference": 0.03, "mean_absolute_difference_as_percent_of_the_mean_size": 5.9, "mean_absolute_difference_in_changes_between_members_as_percent_of_their_mean_size": 40.6}, "r²SCAN+rVV10 against rev-vdW-DF2": {"on_each_member's_sign": {"agree": 2, "disagree": 0}, "on_each_pair's_order": {"agree": 1, "disagree": 0}, "mean_difference": 0.21, "mean_absolute_difference_as_percent_of_the_mean_size": 9.5, "mean_absolute_difference_in_changes_between_members_as_percent_of_their_mean_size": 25.0}}}]}